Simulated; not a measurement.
{"formula": "Mn4O7F", "space_group": "P2_1", "property": "Bader charges", "method": {"name": "r²SCAN+U (U = 1.7 eV on Mn), with Bader's analysis of the density", "program": "our DFT code", "known_error": "In our tests on over 100 crystals, our DFT code's and VASP's mean charges of an element differed by 0.01 e in the median, and by about 0.3 e at most, in perchlorates, where our DFT code's match a calculation with all the electrons."}, "notes": ["Sites are numbered by element in the order of the structure's list, and are given only where an element's atoms differ by 0.05 e or more.", "A Bader charge is not an oxidation state: in a salt it's usually smaller, and in an alloy it also counts how the atoms share the space.", "Our own script averages the atoms' charges, and gives any maximum of the density on a bond between two like atoms of a non-metal or metalloid to those atoms.", "Electrons between the atoms, as in an electride, count as an atom's unless the density has a maximum there.", "The remaining notes are on the crystal's structure and ground state.", "r²SCAN+U can choose the wrong magnetic order, or give one to a crystal that really has none."], "caution": "The crystal's structure or ground state is in some doubt; see the notes after the results.", "structure": {"cell": {"a": 5.387, "b": 4.867, "c": 8.792, "beta": 91.43}, "sites": [["Mn", "2a", 0.0857, 0, 0.3793], ["Mn", "2a", 0.1061, 0.0115, 0.874], ["Mn", "2a", 0.3796, 0.5043, 0.8859], ["Mn", "2a", 0.4016, 0.5225, 0.3753], ["O", "2a", 0.1358, 0.6818, 0.2556], ["O", "2a", 0.1374, 0.336, 0.996], ["O", "2a", 0.1369, 0.6811, 0.7632], ["O", "2a", 0.1421, 0.3374, 0.4832], ["O", "2a", 0.3555, 0.1861, 0.764], ["O", "2a", 0.3626, 0.8375, 0.9937], ["O", "2a", 0.3623, 0.8464, 0.4903], ["F", "2a", 0.378, 0.1761, 0.2498]], "relaxed_in": "r²SCAN+U (U = 1.7 eV on Mn)", "starting_structure": "a calculated one from the Materials Project"}, "values": {"mean_charges_e": {"Mn": 2.01, "O": -1.04, "F": -0.73}, "charges_of_unlike_sites_e": {"Mn1": 1.97, "Mn2": 2.03, "Mn3": 2.05, "Mn4": 1.98}, "mean_basin_volumes_Å3": {"Mn": 6.9, "O": 11.0, "F": 10.4}}, "ground_state": {"method": "r²SCAN+U", "program": "our DFT code", "energy_above_hull_meV_per_atom": 51, "magnetic_order": "ferromagnetic", "kind_of_order_is_decided_in_this_method": false}, "notes_on_the_results": {"notes": ["The remaining notes are on the crystal's structure and ground state.", "The magnetic order is undecided, since the lowest states are too close to rank with confidence.", "The crystal comes out as a metal with its U, which suits insulators: a U favours moments, and an order of charges or orbitals that would open a gap can be missed."]}, "run_times": {"this_property": ["Our DFT code, r²SCAN+U single point with Bader charges (24 atoms, 360 k-points, spin-polarised): 4.2 min on 16 vCPUs (Intel Xeon)."]}}